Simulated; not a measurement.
{"material": "ZrO2 with Gd on 6.25% of the cation sites and compensating vacancies on 1.56% of the O sites, as a (111) film at +1% biaxial strain", "series": ["Fluorite oxides with 2 Gd on cation sites and 1 anion vacancy, in a cell of 32 formula units, as a (111) film at +1% strain: the host changes", "ZrO2 with 2 X on cation sites and 1 anion vacancy, in a cell of 32 formula units, as a (111) film at +1% strain: the element X changes", "ZrO2 with 2 Gd on cation sites and 1 anion vacancy, in a cell of 32 formula units, as a (111) film: the strain changes"], "method": "Plane-wave PAW DFT in our DFT code, with static nuclei, in a neutral periodic cell of 32 formula units, Zr30Gd2O63. Structures were searched with the learned potential PET-MAD, which also proposed the steps, and relaxed on r²SCAN+rVV10's forces at the k-point (¼, ¼, ¼). Values in r²SCAN, PBEsol and LDA are each relaxed again in that functional, on its own lattice, and HSE06's are single points on the r²SCAN+rVV10 structures. Energies, gaps and charges are taken on four k-points that include Γ, after a search for lower electronic states, which also tries spin in the main method, and in the others if the gap is narrow. A gap is between the last filled and the first empty level there, a defect's included. The smooth cutoff is centred at 570 eV, or 510 eV in HSE06. The film is a bulk cell with no surfaces, whose plane is held at this strain from the same composition's stress-free polar phase (positive is tensile). It can stretch and shear out of that plane. The polar phase's long axis is a, its polar and spacer layers alternate along b, and its polar axis is c. Space groups are those of the pure oxides. The starting state was tested for a plateau by relaxing its atoms further, towards 0.001 eV/Å, and then its cell if they moved, and any fall of over 0.5 meV per formula unit was kept. The reversed states and any minimum on a route weren't tested so. The cations are in one fixed quasi-random arrangement. The 4f shell of Gd is held in the core. Coordinations are Hoppe's effective ones, with their weighted bond lengths. The dopants' and vacancies' sites aren't searched again in the reversed state, so it can differ in energy. Uniform reversal is a climbing elastic band on which the rows of anions along c are held in step, as is the ions' net shift along a and b. The atoms are otherwise free. A barrier is its top over the starting state. That top wasn't tested for a second unstable direction, so a lower way may lie beside it. The polarisation is half the charge that a reversal moves along c, by Berry phases. Those phases, and the images' and the reversed state's energies, are at (¼, ¼, ¼). The steepest slope is the field along c at which the band's own path would run downhill throughout. Nothing is relaxed in a field, so it only estimates the intrinsic coercive field. Real films switch by nuclei and moving walls, at lower fields. The free path holds no atoms, and its barrier depends on the cell's size. It was searched with PET-MAD, on which its way between the saddles rests. The other methods have only the saddle that is highest in the main one.", "known_errors": ["The checks against measurements give mean differences, for r²SCAN+rVV10 unless another method is named. Our marks were set beforehand. A value's is in brackets, and changes between compositions or stresses have to be within 50% of their size, with 80% going the right way.", "The polarisation by the tetragonal route, against spontaneous ones inferred from Y-doped HfO2 films: 12% off on 3 values (mark 20%). This met our marks.", "That polarisation, against √3 times the remanent one of (111) HfO2 films with Ce, Y or Zr: 2.1 times as large on 5 values (mark 20%); the changes are 46% off; 2 of 2 go the right way. This missed our marks. A remanent value counts only the part of a film that is polar and switches.", "The steepest slope of a uniform reversal's energy against its polarisation, on the route where it's least, against the coercive fields along c of (111) HfO2 films with Ce, Y or Zr: 7.7 times as large on 5 values (mark 50%). This missed our marks. Films switch by nuclei and moving walls.", "Barriers have no measured values. Other dopants weren't checked, nor the effects of vacancies or strain.", "VASP's r²SCAN+rVV10 differs by 4% on 22 barriers (of 74 meV per formula unit on average).", "In undoped crystals, on 24 barriers (of 106 meV per formula unit on average), the differences from the RPA are 5% for r²SCAN+rVV10, 7% for r²SCAN, 5% for PBEsol, 9% for LDA and 12% for HSE06.", "The free path is searched twice, the second time harder, and the lower sound one is kept. ", "Our DFT code warns that the Berry phases' mesh is coarse, but 2×2×4 k-points changed 15 polarisations by 0.3% at most.", "Another quasi-random arrangement of the dopants changed 48 uniform barriers by 11% on average, and 37 meV per formula unit at most."], "starting_state": {"r²SCAN+rVV10": {"a_b_c_A": [5.296, 5.107, 5.15], "angles_deg": [90.6, 90.6, 90.7], "volume_per_cation_site_A3": 34.82, "by_element": {"Gd": {"coordination": 6.9, "bond_A": 2.331, "bader_charge_e": 2.22}, "Zr": {"coordination": 6.6, "bond_A": 2.149, "bader_charge_e": 2.69}, "O": {"coordination": 3.3, "bond_A": 2.155, "bader_charge_e": -1.35}}, "mean_anion_shifts_from_fluorite_A": {"tetragonal_along_a": 0.334, "polar_along_c": 0.25, "antipolar_along_c": 0.241}, "mean_stress_in_the_plane_GPa": 3.7}, "gap_eV": {"r²SCAN+rVV10": 3.96, "HSE06": 5.05}}, "uniform_reversal": {"by the tetragonal structure": {"motion": "The threefold oxygens go back through their fluorite sites, and the same layers end polar.", "barrier_meV_per_formula_unit": {"r²SCAN+rVV10": 24.7, "r²SCAN": 23.9, "PBEsol": 25.5, "LDA": 23.2, "HSE06": 23.8}, "polarisation_uC_per_cm2": {"r²SCAN+rVV10": 45.2, "r²SCAN": 43.6, "PBEsol": 46.3, "LDA": 47.5}, "steepest_slope_as_a_field_there_and_back_MV_per_cm": {"r²SCAN+rVV10": [7.4, 5.1], "r²SCAN": [7.0, 4.9], "PBEsol": [7.6, 5.4], "LDA": [8.2, 7.8]}, "reversed_state's_energy_meV_per_formula_unit": {"r²SCAN+rVV10": 12.3, "r²SCAN": 11.6, "PBEsol": 11.2, "LDA": 12.0}, "r²SCAN+rVV10": {"tetragonal_minimum": "a distorted one, in which only 69% of the Hf and Zr that could have eight bonds keep them", "note": "A structure on the way lies below both polar states, so they're only metastable against it.", "polarisation_normal_to_the_film_uC_per_cm2": 25.9, "anions'_mean_travel_against_the_cations_A": 0.501, "effective_charge_of_an_anion_over_that_travel_e": -1.99, "images": {"charge_switched_uC_per_cm2": [0.0, 6.0, 12.8, 21.3, 29.3, 38.8, 47.5, 53.0, 62.1, 72.4, 78.0, 84.3, 90.4], "energy_meV_per_formula_unit": [0.0, 4.1, 11.9, 16.2, 12.4, 2.5, -3.1, 3.0, 16.8, 24.6, 22.4, 16.2, 12.3], "largest_force_left_eV_per_A": 0.07}}, "top": {"r²SCAN+rVV10": {"a_b_c_A": [5.288, 5.122, 5.122], "angles_deg": [90.8, 91.1, 90.7], "volume_per_cation_site_A3": 34.67, "by_element": {"Gd": {"coordination": 7.2, "bond_A": 2.33, "bader_charge_e": 2.22}, "Zr": {"coordination": 6.2, "bond_A": 2.136, "bader_charge_e": 2.69}, "O": {"coordination": 3.2, "bond_A": 2.145, "bader_charge_e": -1.35}}, "mean_anion_shifts_from_fluorite_A": {"tetragonal_along_a": 0.304, "polar_along_c": -0.143, "antipolar_along_c": -0.121}, "mean_stress_in_the_plane_GPa": 1.8}, "gap_eV": {"r²SCAN+rVV10": 4.18, "HSE06": 5.28}}}, "with the layers changing roles": {"motion": "The spacer layers turn polar as the polar ones turn into spacers. Halfway is the Pbcn structure, or the tetragonal one where the antipolar shift vanishes.", "barrier_meV_per_formula_unit": {"r²SCAN+rVV10": 15.6, "r²SCAN": 16.1, "PBEsol": 15.9, "HSE06": 14.9}, "polarisation_uC_per_cm2": {"r²SCAN+rVV10": 44.9, "r²SCAN": 43.2, "PBEsol": 45.6, "LDA": 46.4}, "steepest_slope_as_a_field_there_and_back_MV_per_cm": {"r²SCAN+rVV10": [5.1], "r²SCAN": [4.7, 5.2], "PBEsol": [4.5, 5.2], "LDA": [6.1, 5.0]}, "reversed_state's_energy_meV_per_formula_unit": {"r²SCAN+rVV10": 1.1, "r²SCAN": -0.2, "PBEsol": 1.6, "LDA": 3.9}, "antipolar_shift_near_halfway_A": {"r²SCAN+rVV10": 0.02, "r²SCAN": 0.02, "PBEsol": 0.02, "LDA": 0.02}, "r²SCAN+rVV10": {"polarisation_normal_to_the_film_uC_per_cm2": 25.8, "anions'_mean_travel_against_the_cations_A": 0.499, "effective_charge_of_an_anion_over_that_travel_e": -1.99, "images": {"charge_switched_uC_per_cm2": [0.0, 7.7, 15.9, 23.6, 31.1, 37.7, 43.6, 49.4, 55.2, 62.4, 70.0, 81.1, 89.8], "energy_meV_per_formula_unit": [0.0, 11.8, 14.5, 12.1, 7.9, 4.8, 4.0, 7.2, 12.9, 15.5, 8.1, 1.1], "largest_force_left_eV_per_A": 0.08}}, "top": {"r²SCAN+rVV10": {"a_b_c_A": [5.27, 5.134, 5.122], "angles_deg": [90.6, 91.3, 90.7], "volume_per_cation_site_A3": 34.63, "by_element": {"Gd": {"coordination": 7.4, "bond_A": 2.348, "bader_charge_e": 2.23}, "Zr": {"coordination": 6.3, "bond_A": 2.139, "bader_charge_e": 2.69}, "O": {"coordination": 3.2, "bond_A": 2.148, "bader_charge_e": -1.35}}, "mean_anion_shifts_from_fluorite_A": {"tetragonal_along_a": 0.295, "polar_along_c": -0.13, "antipolar_along_c": 0.117}, "mean_stress_in_the_plane_GPa": 2.0}, "gap_eV": {"r²SCAN+rVV10": 4.27, "HSE06": 5.38}}}, "across the cation planes": {"motion": "The threefold oxygens go on through a plane of cations, by the Pbcm structure. That moves charge the opposite way to the other two routes.", "barrier_meV_per_formula_unit": {"r²SCAN+rVV10": 151.6, "r²SCAN": 161.6, "PBEsol": 153.4, "LDA": 154.2, "HSE06": 182.0}, "polarisation_uC_per_cm2": {"r²SCAN+rVV10": 68.9, "r²SCAN": 70.0, "PBEsol": 68.6, "LDA": 69.3}, "steepest_slope_as_a_field_there_and_back_MV_per_cm": {"r²SCAN+rVV10": [15.6, 14.7], "r²SCAN": [16.1, 15.2], "PBEsol": [16.1, 15.1], "LDA": [17.2, 16.8]}, "reversed_state's_energy_meV_per_formula_unit": {"r²SCAN+rVV10": 8.6, "r²SCAN": 8.1, "PBEsol": 7.0, "LDA": 7.5}, "r²SCAN+rVV10": {"polarisation_normal_to_the_film_uC_per_cm2": 39.6, "anions'_mean_travel_against_the_cations_A": 0.759, "effective_charge_of_an_anion_over_that_travel_e": -2.0, "images": {"charge_switched_uC_per_cm2": [0.0, 8.2, 18.9, 33.2, 50.2, 68.7, 87.5, 104.4, 118.8, 129.9, 137.9], "energy_meV_per_formula_unit": [0.0, 7.4, 35.2, 82.9, 131.4, 151.2, 132.7, 89.5, 43.7, 16.0, 8.6], "largest_force_left_eV_per_A": 0.06}}, "top": {"r²SCAN+rVV10": {"a_b_c_A": [5.341, 5.041, 5.085], "angles_deg": [92.2, 90.9, 90.9], "volume_per_cation_site_A3": 34.19, "by_element": {"Gd": {"coordination": 6.9, "bond_A": 2.336, "bader_charge_e": 2.2}, "Zr": {"coordination": 6.0, "bond_A": 2.129, "bader_charge_e": 2.67}, "O": {"coordination": 3.0, "bond_A": 2.123, "bader_charge_e": -1.34}}, "mean_anion_shifts_from_fluorite_A": {"tetragonal_along_a": 0.364, "polar_along_c": 0.62, "antipolar_along_c": 0.618}, "mean_stress_in_the_plane_GPa": 4.3}, "gap_eV": {"r²SCAN+rVV10": 3.53, "HSE06": 4.62}}}}, "easiest_uniform_route": {"r²SCAN+rVV10": "with the layers changing roles", "r²SCAN": "with the layers changing roles", "PBEsol": "with the layers changing roles", "HSE06": "with the layers changing roles"}, "lowest_free_path_found": {"search": "PET-MAD relaxed 14 paths, towards 3 reversed states. The one that was kept, by its r²SCAN+rVV10 top, began as the route with the layers changing roles, taken as a moving front. It has 2 high summits in PET-MAD, of which r²SCAN+rVV10 refined 1.", "barrier_meV_per_formula_unit": {"r²SCAN+rVV10": 11.7, "r²SCAN": 11.2, "PBEsol": 12.3, "LDA": 10.9, "HSE06": 10.3}, "r²SCAN+rVV10": {"barrier_eV_per_cell": 0.37, "barrier_over_the_lowest_uniform_one": 0.75, "rows_of_oxygen_at_the_top": {"under a fifth of the way": 0, "on their way": 7, "over four fifths of the way": 9}}, "top": {"r²SCAN+rVV10": {"a_b_c_A": [5.275, 5.129, 5.128], "angles_deg": [90.6, 91.1, 90.7], "volume_per_cation_site_A3": 34.67, "by_element": {"Gd": {"coordination": 7.3, "bond_A": 2.352, "bader_charge_e": 2.23}, "Zr": {"coordination": 6.3, "bond_A": 2.14, "bader_charge_e": 2.69}, "O": {"coordination": 3.3, "bond_A": 2.149, "bader_charge_e": -1.35}}, "mean_anion_shifts_from_fluorite_A": {"tetragonal_along_a": 0.305, "polar_along_c": -0.158, "antipolar_along_c": 0.147}, "mean_stress_in_the_plane_GPa": 2.2}, "gap_eV": {"r²SCAN+rVV10": 4.28, "HSE06": 5.39}}}, "changes": {"from": "ZrO2 with Gd on 6.25% of the cation sites and compensating vacancies on 1.56% of the O sites, as a (111) film at 0% biaxial strain", "the barrier to uniform reversal by the tetragonal structure, in meV per formula unit": {"r²SCAN+rVV10": -3.8, "r²SCAN": -3.8, "PBEsol": -2.8, "HSE06": -3.8, "methods_agree_on_the_sign": "yes"}, "the barrier to uniform reversal with the layers changing roles, in meV per formula unit": {"r²SCAN+rVV10": -5.1, "r²SCAN": -4.7, "PBEsol": -5.0, "HSE06": -5.3, "methods_agree_on_the_sign": "yes"}, "the barrier to uniform reversal across the cation planes, in meV per formula unit": {"r²SCAN+rVV10": 4.5, "r²SCAN": 3.3, "PBEsol": 3.7, "LDA": 4.6, "HSE06": 3.0, "methods_agree_on_the_sign": "yes"}, "the barrier on the lowest free path found, in meV per formula unit": {"r²SCAN+rVV10": -4.7, "r²SCAN": -5.2, "PBEsol": -4.5, "HSE06": -5.2, "methods_agree_on_the_sign": "yes"}, "the polarisation that reverses by the tetragonal structure, in μC/cm²": {"r²SCAN+rVV10": -2.4, "r²SCAN": -2.5, "PBEsol": -2.3, "LDA": -2.0, "methods_agree_on_the_sign": "yes"}, "the polarisation that reverses across the cation planes, in μC/cm²": {"r²SCAN+rVV10": 1.4, "r²SCAN": 1.5, "PBEsol": 1.4, "LDA": 1.1, "methods_agree_on_the_sign": "yes"}}, "r²SCAN+rVV10_structure_at_the_top_with_the_layers_changing_roles": {"cell_A": [[10.539, -0.01, -0.107], [-0.12, 10.267, -0.107], [-0.12, -0.01, 10.244]], "fractional_positions": {"Gd": "0.9989 0.0121 0.0241; 0.2432 0.5007 0.2651", "Zr": "0.0109 0.0003 0.5244; 0.0055 0.2532 0.2785; 0.9933 0.2613 0.7803; 0.0092 0.5123 0.0101; 0.0119 0.4968 0.5221; 0.9947 0.7530 0.2707; 0.9904 0.7608 0.7735; 0.2418 0.9952 0.2769; 0.2425 0.9955 0.7736; 0.2597 0.2496 0.0157; 0.2618 0.2522 0.5206; 0.2443 0.4967 0.7717; 0.2552 0.7608 0.0221; 0.2584 0.7533 0.5238; 0.5090 0.9919 0.0325; 0.5126 0.9966 0.5287; 0.4947 0.2533 0.2781; 0.4908 0.2589 0.7762; 0.5109 0.4925 0.0300; 0.5103 0.4946 0.5280; 0.4870 0.7545 0.2780; 0.4872 0.7550 0.7799; 0.7433 0.9877 0.2834; 0.7405 0.9843 0.7780; 0.7391 0.2308 0.0068; 0.7596 0.2461 0.5229; 0.7353 0.5056 0.2836; 0.7400 0.4921 0.7749; 0.7517 0.7464 0.0235; 0.7622 0.7523 0.5274", "O": "0.1630 0.1322 0.1381; 0.0910 0.1049 0.3742; 0.1765 0.1031 0.6164; 0.1026 0.1264 0.8692; 0.0799 0.3833 0.1465; 0.1409 0.3618 0.4059; 0.1042 0.3684 0.6535; 0.1458 0.3771 0.9025; 0.1456 0.6314 0.1150; 0.0821 0.6167 0.3798; 0.1716 0.6032 0.6161; 0.0866 0.6116 0.8593; 0.1072 0.8751 0.1571; 0.1484 0.8691 0.4023; 0.1039 0.8679 0.6494; 0.1409 0.8712 0.8960; 0.4182 0.1347 0.1272; 0.3407 0.1462 0.3722; 0.4236 0.1404 0.6254; 0.3451 0.1430 0.8739; 0.3683 0.3730 0.1382; 0.4009 0.3825 0.3985; 0.3566 0.3817 0.6466; 0.3934 0.3917 0.8911; 0.4066 0.6354 0.1237; 0.3434 0.6553 0.3792; 0.4203 0.6386 0.6268; 0.3310 0.6509 0.8691; 0.3559 0.8828 0.1493; 0.3975 0.8949 0.3961; 0.3566 0.8824 0.6499; 0.3915 0.8899 0.8985; 0.6675 0.0934 0.1286; 0.5935 0.1108 0.3811; 0.6742 0.1058 0.6295; 0.5967 0.1180 0.8873; 0.6254 0.3592 0.1456; 0.6476 0.3658 0.3998; 0.6048 0.3632 0.6470; 0.6380 0.3675 0.8942; 0.6560 0.6064 0.1279; 0.5862 0.6050 0.3737; 0.6716 0.6055 0.6248; 0.5862 0.6113 0.8792; 0.6016 0.8575 0.1481; 0.6444 0.8624 0.4004; 0.6057 0.8634 0.6505; 0.6375 0.8650 0.9008; 0.8952 0.1866 0.1281; 0.8448 0.1321 0.3839; 0.9264 0.1486 0.6259; 0.8454 0.1269 0.8758; 0.8929 0.3902 0.3742; 0.8545 0.3870 0.6452; 0.8849 0.3754 0.9126; 0.8969 0.6150 0.1362; 0.8328 0.6468 0.3763; 0.9206 0.6459 0.6199; 0.8414 0.6287 0.8812; 0.8489 0.8731 0.1524; 0.8984 0.8813 0.3990; 0.8564 0.8882 0.6480; 0.8807 0.8703 0.8959"}}, "run_times": ["tighter r²SCAN+rVV10 relaxations of the phases in our DFT code, 6 runs (95 atoms): 49 to 187 s each on 8 vCPUs (AMD EPYC, Intel Xeon).", "one route's r²SCAN+rVV10 relaxations and elastic bands in our DFT code, with starts and steps from PET-MAD, 4 runs (95 atoms): 1,004 to 3,202 s each on 8 vCPUs (AMD EPYC, Intel Xeon).", "a search for paths with PET-MAD, and its r²SCAN+rVV10 saddles in our DFT code, 2 runs (95 atoms): 645 to 1,367 s each on 16 vCPUs (AMD EPYC, Intel Xeon).", "r²SCAN+rVV10 single points in our DFT code, with a search for lower electronic states and Bader charges (95 atoms): 1,985 s on 8 vCPUs (Intel Xeon).", "the phases, bands and saddle relaxed again in r²SCAN, in our DFT code, with steps from PET-MAD (95 atoms): 4,127 s on 8 vCPUs (Intel Xeon).", "tighter r²SCAN relaxations of the phases in our DFT code (95 atoms): 343 s on 8 vCPUs (AMD EPYC).", "r²SCAN single points in our DFT code, with a search for lower electronic states (95 atoms): 2,716 s on 8 vCPUs (Intel Xeon).", "the phases, bands and saddle relaxed again in PBEsol, in our DFT code, with steps from PET-MAD (95 atoms): 1,090 s on 8 vCPUs (AMD EPYC).", "tighter PBEsol relaxations of the phases in our DFT code (95 atoms): 297 s on 8 vCPUs (Intel Xeon).", "PBEsol single points in our DFT code, with a search for lower electronic states (95 atoms): 613 s on 8 vCPUs (Intel Xeon).", "the phases, bands and saddle relaxed again in LDA, in our DFT code, with steps from PET-MAD (95 atoms): 1,753 s on 8 vCPUs (Intel Xeon).", "tighter LDA relaxations of the phases in our DFT code (95 atoms): 612 s on 8 vCPUs (Intel Xeon).", "LDA single points in our DFT code, with a search for lower electronic states (95 atoms): 519 s on 8 vCPUs (AMD EPYC).", "HSE06 single points in our DFT code, with a search for lower electronic states (95 atoms): 3,563 s on 16 vCPUs (Intel Xeon).", "r²SCAN+rVV10 single points in our DFT code, with a search for lower electronic states and Berry phases (95 atoms): 2,448 s on 8 vCPUs (Intel Xeon).", "r²SCAN single points in our DFT code, with a search for lower electronic states and Berry phases (95 atoms): 5,368 s on 8 vCPUs (Intel Xeon).", "PBEsol single points in our DFT code, with a search for lower electronic states and Berry phases (95 atoms): 1,162 s on 8 vCPUs (AMD EPYC).", "LDA single points in our DFT code, with a search for lower electronic states and Berry phases (95 atoms): 855 s on 8 vCPUs (AMD EPYC)."]}